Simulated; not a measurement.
{"formula": "ZnInGaTe4", "space_group": "I-4", "property": "Seebeck coefficient against doping and temperature", "of": {"carriers": "electrons"}, "method": {"name": "Boltzmann equation at a constant relaxation time, on r²SCAN's bands with spin–orbit coupling and without rVV10", "program": "The DFT code and BoltzTraP2 26.3.1", "known_error": "In our only tests with gaps over 1 eV in r²SCAN, on three oxides and TiCoSb, whose gaps reach 2.2 eV, it fell short of all 14 measured coefficients, typically by a third."}, "notes": ["BoltzTraP2 interpolated the bands from 269 k-points that symmetry leaves distinct, and misses further points near the edges by about 1 meV.", "Each mass is that of one parabolic band with as many electrons and the same conductivity or Seebeck coefficient.", "The values without an axis are for grains of all orientations side by side.", "While one sign of carrier conducts, the coefficient depends on how the relaxation time changes with energy, and not on its length. The second set of values has scattering in proportion to the density of states, which in doped crystals missed measurements by more, nearly always falling short, and sometimes had the wrong sign.", "Doping only moves the Fermi level in the static crystal's bands, which is crude at 10²¹ per cm³. Phonon drag and polarons are left out, and whether the crystal can be so doped or so heated isn't calculated.", "The remaining notes are on the crystal's structure and ground state.", "The gap in r²SCAN+rVV10 is typically 20 to 30% too narrow, by our tests.", "With spin–orbit coupling a gap in r²SCAN+rVV10 is usually too narrow, so it needn't be nearer the real one than the gap without."], "caution": "Some of these results are doubtful; see the notes after them.", "structure": {"cell": {"a": 6.135, "c": 11.895}, "sites": [["Zn", "2a", 0, 0, 0], ["In", "2b", 0, 0, 0.5], ["Ga", "2c", 0, 0.5, 0.25], ["Te", "8g", 0.227, 0.2507, 0.8619]], "relaxed_in": "r²SCAN+rVV10", "starting_structure": "a calculated one from the Open Quantum Materials Database"}, "values": {"net_doping_per_cm3": [1e+18, 1e+19, 1e+20, 1e+21], "seebeck_coefficient_microvolt_per_K": {"300 K": [-452, -260, -102, -40], "600 K": [-560, -364, -186, -76], "900 K": [-632, -436, -248, -108]}, "seebeck_coefficient_with_scattering_by_density_of_states_microvolt_per_K": {"300 K": [-378, -194, -52, -3], "600 K": [-478, -283, -107, -10], "900 K": [-539, -343, -156, -26]}, "seebeck_coefficient_by_axis_microvolt_per_K": {"a": {"300 K": [-457, -263, -106, -42], "600 K": [-566, -370, -191, -80], "900 K": [-638, -442, -255, -112]}, "c": {"300 K": [-442, -250, -93, -31], "600 K": [-544, -348, -169, -62], "900 K": [-610, -414, -227, -89]}}, "conductivity_over_relaxation_time_1e18_per_ohm_m_s": {"300 K": [0.086, 0.86, 8.1, 55], "600 K": [0.078, 0.77, 7.3, 52], "900 K": [0.067, 0.67, 6.4, 48]}, "conductivity_over_relaxation_time_by_axis_1e18_per_ohm_m_s": {"a": {"300 K": [0.092, 0.93, 9.0, 66], "600 K": [0.087, 0.86, 8.3, 63], "900 K": [0.077, 0.77, 7.4, 58]}, "c": {"300 K": [0.073, 0.72, 6.2, 31], "600 K": [0.06, 0.59, 5.3, 30], "900 K": [0.047, 0.47, 4.3, 27]}}, "undoped_seebeck_coefficient_microvolt_per_K": {"600 K": -361, "900 K": -244}, "undoped_seebeck_coefficient_with_scattering_by_density_of_states_microvolt_per_K": {"600 K": -152, "900 K": -166}, "undoped_seebeck_coefficient_by_axis_microvolt_per_K": {"a": {"600 K": -411, "900 K": -307}, "c": {"600 K": -231, "900 K": -72}}, "undoped_conductivity_over_relaxation_time_1e18_per_ohm_m_s": {"600 K": 2.9e-05, "900 K": 0.0034}, "undoped_conductivity_over_relaxation_time_by_axis_1e18_per_ohm_m_s": {"a": {"600 K": 3.1e-05, "900 K": 0.0037}, "c": {"600 K": 2.4e-05, "900 K": 0.0028}}, "undoped_carriers_of_each_sign_per_cm3": {"600 K": 240000000000000.0, "900 K": 3.2e+16}, "fermi_level_above_the_conduction_band_bottom_eV": {"300 K": [-0.06, 0.0, 0.1, 0.33], "600 K": [-0.19, -0.07, 0.07, 0.31], "900 K": [-0.36, -0.18, 0.02, 0.29]}, "conductivity_mass_in_electron_masses": {"300 K": [0.33, 0.33, 0.35, 0.52], "600 K": [0.36, 0.36, 0.39, 0.54], "900 K": [0.42, 0.42, 0.44, 0.59]}, "seebeck_mass_in_electron_masses": {"300 K": [0.73, 0.73, 0.8, 1.3], "600 K": [0.84, 0.84, 0.91, 1.3], "900 K": [0.98, 0.99, 1.0, 1.3]}, "highest_power_factor_over_relaxation_time_1e10_W_per_m_K2_s": {"300 K": 9.1, "600 K": 31, "900 K": 57}, "doping_at_that_power_factor_per_cm3": {"300 K": 7e+20, "600 K": 6e+20, "900 K": 7e+20}, "seebeck_coefficient_at_that_power_factor_microvolt_per_K": {"300 K": -46, "600 K": -93, "900 K": -127}, "with_a_coefficient_of_at_least_100_microvolt_per_K": {"highest_power_factor_over_relaxation_time_1e10_W_per_m_K2_s": {"300 K": 8.5, "600 K": 31}, "doping_at_that_power_factor_per_cm3": {"300 K": 7e+19, "600 K": 5e+20}, "seebeck_coefficient_at_that_power_factor_microvolt_per_K": {"300 K": -120, "600 K": -100}}, "gap_of_these_bands_eV": 1.23}, "ground_state": {"method": "r²SCAN+rVV10", "program": "dft", "energy_above_hull_meV_per_atom": 4, "magnetic_order": "none"}, "notes_on_the_results": {"notes": ["The bands have a gap of 1.23 eV, against a gap of 1.50 eV without spin–orbit coupling.", "Within 0.3 eV of their bottom, the conduction bands have minima at the zone-boundary point k = (0, 0, 1) (one valley), at Γ (one valley, 0.02 eV higher), at the zone-boundary point k = (0.5, 0.5, 0) (2 valleys, 0.02 eV higher), at the zone-boundary point k = (0, 0, 1) (one valley, 0.17 eV higher) and further off at other points. Here k is in the reciprocal axes of the conventional cell. Valleys with a barrier of under 15 meV between them count as one.", "The undoped values hang on the gap, and the coefficient above all on the assumption that electrons and holes have the same relaxation time. At 600 and 900 K they hold only for a perfect crystal, since a real one's defects can outnumber so few carriers. At 600 K the coefficient can be tens of μV/K off, since the sums count no state over 18 kT from the Fermi level. At 300 K the gap is too wide for the sums to give them.", "The highest power factor is sought among the dopings of 10¹⁷ to 10²¹ per cm³ that give the coefficient the carriers' own sign, and leave the Fermi level within 0.5 eV of the gap. At 300 and 600 K its coefficient is under 100 μV/K in size, so the carriers' own conduction of heat would leave a poor thermoelectric."]}, "run_times": {"this_property": ["r²SCAN single point, 2 runs (7 atoms): 9 s (4×4×4 k-mesh) and 18 s (200 k-points) on 4 vCPUs (AMD EPYC).", "r²SCAN single point with band energies, 2 runs (7 atoms, 4×4×4 k-mesh): 14 s (bands at 27 k-points) and 24 s (bands at 62 k-points) on 4 vCPUs (AMD EPYC).", "r²SCAN+SOC single point with band energies, 4 runs (7 atoms, 4×4×4 k-mesh): from 13 s (bands at 25 k-points) to 61 s (bands at 125 k-points) on 16 vCPUs (Intel Xeon), summing to 2.5 min.", "BoltzTraP2, band interpolation and Boltzmann transport (7 atoms, 14 bands, 269 irreducible k-points): 19 s on 4 vCPUs (AMD EPYC).", "BoltzTraP2, band interpolation and search for valleys (7 atoms, 14 bands, 269 irreducible k-points): 18 s on 4 vCPUs (AMD EPYC).", "Together these used 47 vCPU-minutes."]}}